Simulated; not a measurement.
{"material": "amorphous Si₄₄H₂₄C₂₀N₁₂ at 2.240 g/cm³", "family": "covalent amorphous films", "design": {"base": "Si", "second": "C", "second_percent": 20, "third": "H", "third_percent": 24, "fourth": "N", "fourth_percent": 12, "packing": 92}, "nominal_atomic_percent": {"C": 20.0, "H": 24.0, "N": 12.0, "Si": 44.0}, "method": "One cell of this glass, which learned potentials quenched from the melt and DFT then relaxed. One cell's values scatter about the glass's. Springs hindered gas molecules from forming while it was hot, and where there is Si they also hinder any O from bonding to C or H. The density is an input. So fast a quench leaves far more dangling bonds than a real film has, and the composition may really crystallise or unmix. VASP then calculated the cells in r²SCAN+rVV10 at one k-point, without spin. A cell counts as relaxed if no force is over 0.15 eV/Å. A learned potential proposes how the ions follow a strain or a field, and directions in which it slides are pinned. That can leave one cell's modulus a fifth too high. The moduli are Voigt's averages, an upper bound. Neighbours are counted within 0.4 Å of the sum of their covalent radii but not across four-membered rings, and their means are over the atoms other than hydrogen. The mean bond length averages each kind of bond's median, and leaves out bonds to hydrogen. The formation energy is from the elements' crystals and molecules, whose runs had their own cutoff and k-meshes, with no correction. The electrons' responses are plain r²SCAN's. The spectrum is of independent electrons on a finer mesh, with the empty bands raised by HSE06's shift. The index is at 633 nm, from ε∞ in a finite field, with that spectrum's dispersion. A defect's absorption can pull a cell's index below √ε∞.", "check_against_measurements": {"summary": "Against measurements on deposited films, at their measured densities, this method's mean error, and its root-mean-square error in a change, were: Young's modulus 15% high and 31% (9 cases, and 4 with no value); index 31% high and 76% (10 cases, and 7 with no value); dielectric constant κ 4% low and 23% (13 cases, and 1 with no value). Over amorphous materials of all sorts, they were 1% high and 2% for 50 bond lengths, and 1% high and 13% for 53 coordination numbers. The index did no better than predicting no change. No formation energy or thermal conductivity was compared.", "properties": {"Young's modulus": {"bar": "missed, with an error in a change of 31%, against a bar of 22% and 143% for predicting no change", "least_change_taken_as_resolved": "37%"}, "dielectric constant κ": {"bar": "missed, with an error in a change of 23%, against a bar of 15% and 40% for predicting no change", "least_change_taken_as_resolved": "27%"}, "mean bond length": {"bar": "missed, with an error in a change of 2.7% among films, against a bar of 2% and 22% for predicting no change", "least_change_taken_as_resolved": "4%"}, "mean coordination number": {"bar": "missed, with an error in a change of 13% (15% among films), against a bar of 10% and 69% for predicting no change", "least_change_taken_as_resolved": "17%"}}, "failed": {"refractive index": "an error in a change of 76%, against a bar of 3.5% and 18% for predicting no change"}}, "atoms_in_the_cell": {"C": 24, "H": 28, "N": 14, "Si": 52}, "density_g_per_cm3": 2.24, "youngs_modulus_gpa": 122.456, "mean_coordination": 3.778, "mean_bond_length_angstrom": 1.941, "formation_energy_ev_per_atom": -0.088, "pressure_gpa": -1.891, "bulk_modulus_gpa": 64.573, "shear_modulus_gpa": 51.716, "hse06_gap_between_levels_at_gamma_ev": 0.295, "failures": ["It gave no response to a field. Its gap in r²SCAN is under 0.25 eV, which is too narrow for a finite field."], "structure_from_the_learned_potential": {"cubic_cell_side_angstrom": 11.351, "positions_angstrom": {"C": [[3.202, 9.79, 10.726], [5.966, 0.434, 9.171], [2.465, 3.012, 6.623], [1.505, 5.379, 1.443], [1.173, 0.01, 6.306], [4.376, 7.198, 0.366], [1.585, 2.095, 3.816], [2.942, 7.582, 3.122], [8.277, 7.43, 3.56], [6.391, 9.437, 10.853], [11.258, 7.538, 3.216], [4.852, 9.805, 2.12], [8.372, 5.05, 10.1], [1.268, 8.269, 0.607], [7.782, 2.357, 0.304], [0.362, 2.532, 8.157], [10.452, 0.743, 1.468], [1.446, 5.482, 4.91], [8.848, 11.267, 10.289], [9.588, 9.033, 0.945], [1.909, 11.134, 1.957], [10.104, 6.358, 0.944], [7.874, 11.059, 1.762], [7.509, 2.707, 8.972]], "H": [[6.238, 6.952, 9.736], [8.234, 4.669, 1.345], [9.833, 1.968, 6.107], [8.021, 4.083, 3.579], [0.56, 3.386, 10.689], [4.312, 1.97, 4.712], [4.383, 4.639, 7.458], [1.339, 1.28, 4.52], [8.988, 5.476, 9.309], [8.532, 2.075, 2.981], [8.203, 5.414, 5.61], [6.126, 0.268, 3.804], [4.806, 0.446, 0.338], [7.268, 1.135, 6.607], [4.089, 2.297, 9.972], [6.606, 6.828, 6.41], [0.324, 0.229, 5.659], [8.065, 9.259, 5.655], [1.476, 5.49, 0.348], [2.82, 6.161, 7.143], [9.112, 11.108, 7.473], [6.064, 5.072, 8.453], [4.561, 7.489, 7.431], [1.216, 2.325, 1.121], [10.569, 3.628, 1.456], [5.32, 8.583, 5.407], [9.896, 4.233, 6.891], [8.206, 7.439, 9.203]], "N": [[7.188, 6.899, 0.837], [2.751, 0.56, 8.591], [4.479, 6.102, 5.116], [2.225, 8.359, 5.864], [10.979, 9.022, 5.966], [3.666, 4.631, 3.295], [5.752, 4.368, 10.998], [0.397, 6.857, 7.388], [4.97, 2.128, 7.474], [9.782, 9.975, 3.72], [10.791, 7.793, 9.738], [1.417, 9.312, 8.363], [2.237, 6.955, 9.608], [0.728, 10.854, 10.593]], "Si": [[1.312, 3.508, 5.19], [11.016, 2.516, 9.879], [3.448, 1.583, 3.551], [7.398, 1.226, 10.182], [1.429, 7.246, 2.107], [1.734, 1.332, 7.35], [4.821, 10.268, 0.253], [8.076, 10.035, 0.209], [4.569, 7.896, 2.194], [0.889, 7.711, 8.813], [11.161, 5.817, 3.997], [10.842, 7.91, 0.08], [6.738, 6.792, 2.556], [3.346, 10.706, 3.029], [6.537, 10.483, 2.922], [3.075, 6.033, 4.093], [10.738, 3.039, 6.605], [6.367, 9.985, 9.009], [6.707, 4.456, 2.997], [8.635, 1.412, 1.663], [8.461, 5.796, 0.398], [6.094, 7.618, 11.046], [3.08, 4.315, 1.687], [0.882, 1.296, 2.133], [8.72, 10.332, 8.677], [10.273, 7.624, 6.674], [9.672, 10.511, 2.095], [9.123, 6.387, 4.984], [1.734, 6.716, 6.315], [5.227, 7.286, 6.13], [2.892, 5.362, 9.409], [6.583, 1.635, 7.811], [6.737, 4.36, 9.543], [4.261, 3.414, 6.58], [9.404, 8.169, 8.738], [8.181, 9.236, 4.172], [11.263, 9.136, 4.243], [2.848, 7.968, 10.922], [1.672, 10.12, 0.528], [1.675, 3.879, 8.081], [2.046, 10.547, 9.428], [9.65, 7.614, 2.257], [10.666, 0.471, 10.917], [1.142, 9.616, 6.679], [8.835, 3.255, 10.2], [4.314, 5.303, 11.323], [4.955, 4.48, 4.537], [4.121, 2.205, 1.4], [2.327, 9.034, 4.254], [6.234, 3.261, 0.956], [4.308, 1.301, 8.888], [11.064, 4.986, 1.806]]}}, "structure_relaxed_by_dft": {"cubic_cell_side_angstrom": 11.351, "positions_angstrom": {"C": [[3.25, 9.815, 10.713], [5.975, 0.443, 9.168], [2.464, 3.015, 6.608], [1.497, 5.373, 1.404], [1.109, 0.017, 6.318], [4.395, 7.188, 0.348], [1.575, 2.082, 3.841], [2.932, 7.583, 3.105], [8.271, 7.407, 3.552], [6.427, 9.44, 10.827], [11.253, 7.514, 3.195], [4.891, 9.809, 2.129], [8.369, 5.052, 10.089], [1.296, 8.293, 0.586], [7.808, 2.36, 0.312], [0.339, 2.591, 8.171], [10.5, 0.737, 1.478], [1.413, 5.457, 4.876], [8.871, 11.275, 10.286], [9.601, 9.027, 0.931], [2.076, 11.267, 1.874], [10.115, 6.355, 0.926], [7.903, 11.065, 1.758], [7.552, 2.688, 8.975]], "H": [[6.251, 6.916, 9.727], [8.249, 4.665, 1.341], [9.815, 1.95, 6.149], [8.0, 4.029, 3.579], [0.591, 3.397, 10.702], [4.295, 1.981, 4.842], [4.183, 4.721, 7.614], [1.28, 1.277, 4.55], [8.996, 5.481, 9.304], [8.585, 2.08, 2.996], [8.181, 5.357, 5.569], [6.146, 0.279, 3.795], [4.984, 0.416, 0.309], [7.201, 1.176, 6.549], [3.995, 2.275, 10.055], [6.571, 6.886, 6.333], [0.209, 0.234, 5.736], [8.064, 9.232, 5.657], [1.481, 5.521, 0.309], [2.761, 6.078, 7.133], [9.17, 11.117, 7.487], [6.071, 5.015, 8.398], [4.523, 7.419, 7.458], [1.179, 2.429, 1.16], [10.549, 3.612, 1.396], [5.16, 8.607, 5.41], [9.878, 4.254, 6.879], [8.229, 7.435, 9.27]], "N": [[7.18, 6.881, 0.836], [2.774, 0.57, 8.559], [4.419, 6.086, 5.124], [2.199, 8.34, 5.84], [10.973, 8.972, 5.961], [3.672, 4.631, 3.26], [5.744, 4.325, 10.967], [0.383, 6.817, 7.392], [4.974, 2.247, 7.577], [9.778, 9.942, 3.715], [10.807, 7.796, 9.728], [1.44, 9.297, 8.343], [2.267, 6.954, 9.582], [0.766, 10.87, 10.571]], "Si": [[1.298, 3.502, 5.165], [11.014, 2.525, 9.916], [3.447, 1.542, 3.69], [7.406, 1.208, 10.189], [1.431, 7.237, 2.071], [1.73, 1.324, 7.346], [4.892, 10.256, 0.249], [8.094, 10.048, 0.184], [4.578, 7.893, 2.184], [0.888, 7.711, 8.801], [11.119, 5.789, 3.961], [10.859, 7.913, 0.073], [6.734, 6.764, 2.554], [3.41, 10.695, 3.06], [6.569, 10.491, 2.921], [3.042, 6.03, 4.057], [10.709, 3.055, 6.584], [6.307, 9.929, 8.888], [6.689, 4.427, 3.01], [8.668, 1.41, 1.676], [8.466, 5.798, 0.384], [6.114, 7.627, 11.024], [3.064, 4.314, 1.653], [0.896, 1.342, 2.127], [8.661, 10.352, 8.662], [10.239, 7.593, 6.69], [9.678, 10.5, 2.089], [9.101, 6.353, 4.971], [1.69, 6.7, 6.278], [5.159, 7.298, 6.124], [3.006, 5.442, 9.252], [6.588, 1.654, 7.813], [6.753, 4.335, 9.513], [4.244, 3.454, 6.618], [9.391, 8.194, 8.763], [8.175, 9.216, 4.171], [11.24, 9.083, 4.238], [2.884, 7.99, 10.911], [1.732, 10.154, 0.498], [1.673, 3.834, 8.049], [2.073, 10.546, 9.402], [9.639, 7.609, 2.236], [10.67, 0.454, 10.907], [1.123, 9.61, 6.668], [8.839, 3.258, 10.216], [4.328, 5.303, 11.283], [4.936, 4.489, 4.535], [4.096, 2.157, 1.536], [2.32, 9.013, 4.222], [6.235, 3.229, 0.925], [4.32, 1.32, 8.94], [11.06, 4.958, 1.771]]}}, "run_times": ["melt and quenches on learned NEPs in LAMMPS, and an anneal on PET-MAD-S 1.6, 6 runs (116 to 122 atoms): 5,813 to 6,096 s each on 4 vCPUs (AMD EPYC).", "r²SCAN+rVV10 relaxation in VASP, 6 runs (116 to 122 atoms): 488 to 865 s each on 16 vCPUs (AMD EPYC, Intel Xeon).", "r²SCAN response to a field in VASP, 3 runs (116 to 121 atoms): 1,033 to 2,322 s each on 16 vCPUs (AMD EPYC).", "r²SCAN+rVV10 force constants in VASP, 3 runs (116 to 121 atoms): 619 to 1,128 s each on 16 vCPUs (AMD EPYC).", "r²SCAN+rVV10 elastic constants in VASP, 6 runs (116 to 122 atoms): 721 to 2,945 s each on 16 vCPUs (AMD EPYC, Intel Xeon).", "HSE06 levels in VASP, 4 runs (116 to 121 atoms): 112 to 185 s each on 16 vCPUs (AMD EPYC).", "r²SCAN optical spectrum in VASP, 4 runs (116 to 121 atoms): 398 to 1,205 s each on 16 vCPUs (AMD EPYC).", "r²SCAN response to a field in VASP, with no result: 95 s on 16 vCPUs (AMD EPYC)."]}